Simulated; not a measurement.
{"series": "Trapped holes in amorphous In–Ga–Zn oxide (In:Ga:Zn = 1:3:6)", "what_changes": "the site", "about": "These values are gathered from the members' own records, and the series may have further members that aren't given here. A pair of members is compared in the methods that have both. The methods disagree on it if two put it in opposite orders, each by more than any stated margin, and it's otherwise too close to tell if one is within that margin. Signs are counted likewise. A percentage is null where the mean size is within the margin. Agreement between methods doesn't show that they're right.", "quantities": [{"quantity": "the level (+2/0) from the conduction edge, in eV", "methods_and_checks": ["Plane-wave PAW DFT in our DFT code, in periodic amorphous cells of about 72 metal atoms that a learned potential quenched and r²SCAN relaxed. r²SCAN found the structures, and the hybrids are single points there. DD-PBE0 has 1/ε∞ of exact exchange, and HISS is a double range-separated hybrid. Each site is an O that was chosen for having the largest share of its cell's highest filled level in r²SCAN. \"HSE06, relaxed\" is no single point, but has each structure converged again in HSE06. At each charge DFT relaxed starting structures about the site. Where a first round of those gave a form of the wanted sort, with an even number of electrons, a learned potential proposed more. The lowest form of that sort was taken, which needn't be the lowest in the cell. Where hops were searched, it then settled, step by step, into any lower minimum that it reaches with its charge kept, either over less than 0.2 eV or, if that minimum is no hop away, by a way no higher than its lowest hop. The film wasn't annealed about it. No atom comes or goes, and charge 0 is the perfect film. At +2 two O are bonded, as a peroxide. The first starts lay within about 3.5 Å of the chosen O, and were followed wherever they relaxed to. At +1 one hole is trapped, within 4.2 Å of the chosen O, and may lie on other atoms. A single hole counts as trapped if two atoms have at least 0.45 of its spin in r²SCAN, by Hirshfeld's moments. r²SCAN tends to spread a hole, and to distort the film too little about it. It may find none where a hybrid would, and the hybrids' single points may bind one too weakly. That, or a missed form, would make the correlation energy U too low. So a hole was also relaxed in HSE06 directly, with the metals pushed back from one O near the defect, and the spin set there. It began from r²SCAN's lowest minimum, or from the form with no hole, and r²SCAN's starts may include its result. In \"HSE06, relaxed\", levels and comparisons between sites take the lower of the two forms, unless that hole went over 4.2 Å away. Where it's over 0.1 eV the lower, those comparisons leave out the other methods' values that involve this charge, as a film's means always do. They leave out those values in every method where HSE06's hole didn't stay at the defect, and r²SCAN's lies over 0.2 eV above one that spread or went elsewhere. A formation energy has the Fermi level at the same method's conduction edge and has Kumagai and Oba's correction for a charge's images. A level (q/q′) is the Fermi level at which those charges' lowest forms tie. Unless they say otherwise, levels are counted from the same method's conduction edge in the perfect cell, with its atoms at rest, so a positive one is in the band. The valence edge is that cell's highest filled level, and a level under it means that the holes would rather be in the band. Two charges' forms may lie at different places, and what is calculated from both then includes the energy of that move. A site that has no such form, as one that traps nothing, has no value. At 30 sites of ten such defects in three compositions, r²SCAN's search was repeated with up to twice the starts and other random shakes. Of their 55 forms, 51 kept their energy within 0.05 eV. The other four differed by 0.3 to 0.5 eV (20 to 35% of r²SCAN's mean gap), two each way, so a search can miss a lower form. In cells four times as large, relaxed again in r²SCAN at the lower cutoff and with no new search, 55 formation energies moved by 0.13 eV, and 39 levels by 0.12 (root mean squares; both about 9% of that gap). Those of charged added O, of two holes and of two trapped electrons moved by up to 0.5. One lone hole spread further there. At the same structures, 16 r²SCAN levels differed in VASP by 0.04 eV, and 47 formation energies by 0.08 (root mean squares; 3 and 6% of that gap). From each method's conduction edge, 27 two-electron levels of added O, and of N, F or Cl in an O's place, lay on average 0.60 eV higher in r²SCAN than in the RPA with G₀W₀'s edge, and 0.42 higher in HSE06 (20 and 14% of G₀W₀'s gap). DD-PBE0's and HISS's differed from the RPA's by 2 and 4% of it (root mean squares). No energy or level of this defect in an amorphous film was compared with a measurement, so those and their trends with composition are unchecked. We found no sound measured energy of a peroxide of In, Ga or Zn. In crystals, the enthalpies of making Li₂O₂, SrO₂ and BaO₂ from their metals' oxides and O₂ were compared with measured ones, at 298 K and with r²SCAN's harmonic modes. HSE06's were too high by 0.29 eV for each added O (a root mean square; 49% of their size), which misses our bar of 0.2 eV, DD-PBE0's by 49%, HISS's by 41% and r²SCAN's by 27%. HSE06's changes between metals were off by 17% of the measured changes, within our bar of 50%. In crystalline β-Ga₂O₃ a spin resonance is put down to a hole that traps itself on one O, though that is disputed. r²SCAN's search found none there, which is a miss. HSE06's direct relaxation was added after that, and so doesn't count, but traps one, with its level 0.14 eV (3% of the gap) over the valence edge. HSE06's gap of amorphous InGaZnO₄ is 21% under measured ones, and DD-PBE0's and HISS's are 8 to 9% over."], "members": [{"member": "cell 1, site 145", "r²SCAN": -1.87, "HSE06": -2.12, "DD-PBE0": -2.59, "HISS": -2.6, "HSE06, relaxed": -2.14}, {"member": "cell 2, site 138", "r²SCAN": -1.48, "HSE06": -1.67, "DD-PBE0": -2.1, "HISS": -1.95, "HSE06, relaxed": -1.68}, {"member": "cell 3, site 121", "r²SCAN": -2.02, "HSE06": -2.26, "DD-PBE0": -2.73, "HISS": -2.76, "HSE06, relaxed": -2.26}, {"member": "cell 4, site 127", "note": "Its defect led to a lower form of the cell.", "r²SCAN": -1.84, "HSE06": -2.15, "DD-PBE0": -2.65, "HISS": -2.72, "HSE06, relaxed": -2.16}, {"member": "cell 5, site 71", "r²SCAN": -1.45, "HSE06": -1.71, "DD-PBE0": -2.17, "HISS": -2.15, "HSE06, relaxed": -1.72}, {"member": "cell 6, site 110", "r²SCAN": -1.95, "HSE06": -2.17, "DD-PBE0": -2.64, "HISS": -2.66, "HSE06, relaxed": -2.18}, {"member": "cell 7, site 80", "r²SCAN": -1.63, "HSE06": -1.88, "DD-PBE0": -2.35, "HISS": -2.28, "HSE06, relaxed": -1.89}, {"member": "cell 8, site 100", "r²SCAN": -1.72, "HSE06": -1.92, "DD-PBE0": -2.39, "HISS": -2.4, "HSE06, relaxed": -1.93}], "agreement": {"margin": 0.05, "all methods": {"on_each_member's_sign": {"agree": 8, "disagree": 0}, "on_each_pair's_order": {"agree": 22, "disagree": 1, "too_close_to_tell": 5}}, "HSE06 against r²SCAN": {"on_each_member's_sign": {"agree": 8, "disagree": 0}, "on_each_pair's_order": {"agree": 23, "disagree": 0, "too_close_to_tell": 5}, "mean_difference": -0.24, "mean_absolute_difference_as_percent_of_the_mean_size": 13.8, "mean_absolute_difference_in_changes_between_members_as_percent_of_their_mean_size": 17.3}, "DD-PBE0 against r²SCAN": {"on_each_member's_sign": {"agree": 8, "disagree": 0}, "on_each_pair's_order": {"agree": 23, "disagree": 0, "too_close_to_tell": 5}, "mean_difference": -0.708, "mean_absolute_difference_as_percent_of_the_mean_size": 40.5, "mean_absolute_difference_in_changes_between_members_as_percent_of_their_mean_size": 23.4}, "HISS against r²SCAN": {"on_each_member's_sign": {"agree": 8, "disagree": 0}, "on_each_pair's_order": {"agree": 24, "disagree": 1, "too_close_to_tell": 3}, "mean_difference": -0.695, "mean_absolute_difference_as_percent_of_the_mean_size": 39.8, "mean_absolute_difference_in_changes_between_members_as_percent_of_their_mean_size": 48.5}, "HSE06, relaxed against r²SCAN": {"on_each_member's_sign": {"agree": 8, "disagree": 0}, "on_each_pair's_order": {"agree": 23, "disagree": 0, "too_close_to_tell": 5}, "mean_difference": -0.25, "mean_absolute_difference_as_percent_of_the_mean_size": 14.3, "mean_absolute_difference_in_changes_between_members_as_percent_of_their_mean_size": 17.8}}}, {"quantity": "the level (+2/+1) from the conduction edge, in eV", "methods_and_checks": ["Plane-wave PAW DFT in our DFT code, in periodic amorphous cells of about 72 metal atoms that a learned potential quenched and r²SCAN relaxed. r²SCAN found the structures, and the hybrids are single points there. DD-PBE0 has 1/ε∞ of exact exchange, and HISS is a double range-separated hybrid. Each site is an O that was chosen for having the largest share of its cell's highest filled level in r²SCAN. \"HSE06, relaxed\" is no single point, but has each structure converged again in HSE06. At each charge DFT relaxed starting structures about the site. Where a first round of those gave a form of the wanted sort, with an even number of electrons, a learned potential proposed more. The lowest form of that sort was taken, which needn't be the lowest in the cell. Where hops were searched, it then settled, step by step, into any lower minimum that it reaches with its charge kept, either over less than 0.2 eV or, if that minimum is no hop away, by a way no higher than its lowest hop. The film wasn't annealed about it. No atom comes or goes, and charge 0 is the perfect film. At +2 two O are bonded, as a peroxide. The first starts lay within about 3.5 Å of the chosen O, and were followed wherever they relaxed to. At +1 one hole is trapped, within 4.2 Å of the chosen O, and may lie on other atoms. A single hole counts as trapped if two atoms have at least 0.45 of its spin in r²SCAN, by Hirshfeld's moments. r²SCAN tends to spread a hole, and to distort the film too little about it. It may find none where a hybrid would, and the hybrids' single points may bind one too weakly. That, or a missed form, would make the correlation energy U too low. So a hole was also relaxed in HSE06 directly, with the metals pushed back from one O near the defect, and the spin set there. It began from r²SCAN's lowest minimum, or from the form with no hole, and r²SCAN's starts may include its result. In \"HSE06, relaxed\", levels and comparisons between sites take the lower of the two forms, unless that hole went over 4.2 Å away. Where it's over 0.1 eV the lower, those comparisons leave out the other methods' values that involve this charge, as a film's means always do. They leave out those values in every method where HSE06's hole didn't stay at the defect, and r²SCAN's lies over 0.2 eV above one that spread or went elsewhere. A formation energy has the Fermi level at the same method's conduction edge and has Kumagai and Oba's correction for a charge's images. A level (q/q′) is the Fermi level at which those charges' lowest forms tie. Unless they say otherwise, levels are counted from the same method's conduction edge in the perfect cell, with its atoms at rest, so a positive one is in the band. The valence edge is that cell's highest filled level, and a level under it means that the holes would rather be in the band. Two charges' forms may lie at different places, and what is calculated from both then includes the energy of that move. A site that has no such form, as one that traps nothing, has no value. At 30 sites of ten such defects in three compositions, r²SCAN's search was repeated with up to twice the starts and other random shakes. Of their 55 forms, 51 kept their energy within 0.05 eV. The other four differed by 0.3 to 0.5 eV (20 to 35% of r²SCAN's mean gap), two each way, so a search can miss a lower form. In cells four times as large, relaxed again in r²SCAN at the lower cutoff and with no new search, 55 formation energies moved by 0.13 eV, and 39 levels by 0.12 (root mean squares; both about 9% of that gap). Those of charged added O, of two holes and of two trapped electrons moved by up to 0.5. One lone hole spread further there. At the same structures, 16 r²SCAN levels differed in VASP by 0.04 eV, and 47 formation energies by 0.08 (root mean squares; 3 and 6% of that gap). From each method's conduction edge, 27 two-electron levels of added O, and of N, F or Cl in an O's place, lay on average 0.60 eV higher in r²SCAN than in the RPA with G₀W₀'s edge, and 0.42 higher in HSE06 (20 and 14% of G₀W₀'s gap). DD-PBE0's and HISS's differed from the RPA's by 2 and 4% of it (root mean squares). No energy or level of this defect in an amorphous film was compared with a measurement, so those and their trends with composition are unchecked. We found no sound measured energy of a peroxide of In, Ga or Zn. In crystals, the enthalpies of making Li₂O₂, SrO₂ and BaO₂ from their metals' oxides and O₂ were compared with measured ones, at 298 K and with r²SCAN's harmonic modes. HSE06's were too high by 0.29 eV for each added O (a root mean square; 49% of their size), which misses our bar of 0.2 eV, DD-PBE0's by 49%, HISS's by 41% and r²SCAN's by 27%. HSE06's changes between metals were off by 17% of the measured changes, within our bar of 50%. In crystalline β-Ga₂O₃ a spin resonance is put down to a hole that traps itself on one O, though that is disputed. r²SCAN's search found none there, which is a miss. HSE06's direct relaxation was added after that, and so doesn't count, but traps one, with its level 0.14 eV (3% of the gap) over the valence edge. HSE06's gap of amorphous InGaZnO₄ is 21% under measured ones, and DD-PBE0's and HISS's are 8 to 9% over."], "members": [{"member": "cell 1, site 145", "note": "Its charges' forms lie 2.6 Å apart.", "r²SCAN": -2.31, "HSE06": -2.11, "DD-PBE0": -2.57, "HISS": -2.64, "HSE06, relaxed": -2.32}, {"member": "cell 2, site 138", "r²SCAN": -1.18, "HSE06": -1.2, "DD-PBE0": -1.64, "HISS": -1.55, "HSE06, relaxed": -1.24}, {"member": "cell 3, site 121", "note": "Its charges' forms lie 2.1 Å apart.", "HSE06, relaxed": -2.08}, {"member": "cell 4, site 127", "note": "Its defect led to a lower form of the cell. Its charges' forms lie 3.5 Å apart.", "r²SCAN": -1.89, "HSE06": -2.0, "DD-PBE0": -2.5, "HISS": -2.57, "HSE06, relaxed": -2.03}, {"member": "cell 5, site 71", "r²SCAN": -1.22, "HSE06": -1.23, "DD-PBE0": -1.68, "HISS": -1.64, "HSE06, relaxed": -1.29}, {"member": "cell 6, site 110", "HSE06, relaxed": -1.9}, {"member": "cell 7, site 80", "r²SCAN": -1.58, "HSE06": -1.5, "DD-PBE0": -1.92, "HISS": -1.79, "HSE06, relaxed": -1.55}, {"member": "cell 8, site 100", "note": "Its charges' forms lie 2.8 Å apart.", "HSE06, relaxed": -1.62}], "agreement": {"margin": 0.05, "all methods": {"on_each_member's_sign": {"agree": 5, "disagree": 0}, "on_each_pair's_order": {"agree": 9, "disagree": 0, "too_close_to_tell": 1}}, "r²SCAN against HSE06, relaxed": {"on_each_member's_sign": {"agree": 5, "disagree": 0}, "on_each_pair's_order": {"agree": 9, "disagree": 0, "too_close_to_tell": 1}, "mean_difference": 0.05, "mean_absolute_difference_as_percent_of_the_mean_size": 3.7, "mean_absolute_difference_in_changes_between_members_as_percent_of_their_mean_size": 13.8}, "HSE06 against HSE06, relaxed": {"on_each_member's_sign": {"agree": 5, "disagree": 0}, "on_each_pair's_order": {"agree": 9, "disagree": 0, "too_close_to_tell": 1}, "mean_difference": 0.078, "mean_absolute_difference_as_percent_of_the_mean_size": 4.6, "mean_absolute_difference_in_changes_between_members_as_percent_of_their_mean_size": 13.1}, "DD-PBE0 against HSE06, relaxed": {"on_each_member's_sign": {"agree": 5, "disagree": 0}, "on_each_pair's_order": {"agree": 9, "disagree": 0, "too_close_to_tell": 1}, "mean_difference": -0.376, "mean_absolute_difference_as_percent_of_the_mean_size": 22.3, "mean_absolute_difference_in_changes_between_members_as_percent_of_their_mean_size": 16.2}, "HISS against HSE06, relaxed": {"on_each_member's_sign": {"agree": 5, "disagree": 0}, "on_each_pair's_order": {"agree": 9, "disagree": 0, "too_close_to_tell": 1}, "mean_difference": -0.352, "mean_absolute_difference_as_percent_of_the_mean_size": 20.9, "mean_absolute_difference_in_changes_between_members_as_percent_of_their_mean_size": 22.1}}}, {"quantity": "the level (+1/0) from the conduction edge, in eV", "methods_and_checks": ["Plane-wave PAW DFT in our DFT code, in periodic amorphous cells of about 72 metal atoms that a learned potential quenched and r²SCAN relaxed. r²SCAN found the structures, and the hybrids are single points there. DD-PBE0 has 1/ε∞ of exact exchange, and HISS is a double range-separated hybrid. Each site is an O that was chosen for having the largest share of its cell's highest filled level in r²SCAN. \"HSE06, relaxed\" is no single point, but has each structure converged again in HSE06. At each charge DFT relaxed starting structures about the site. Where a first round of those gave a form of the wanted sort, with an even number of electrons, a learned potential proposed more. The lowest form of that sort was taken, which needn't be the lowest in the cell. Where hops were searched, it then settled, step by step, into any lower minimum that it reaches with its charge kept, either over less than 0.2 eV or, if that minimum is no hop away, by a way no higher than its lowest hop. The film wasn't annealed about it. No atom comes or goes, and charge 0 is the perfect film. At +2 two O are bonded, as a peroxide. The first starts lay within about 3.5 Å of the chosen O, and were followed wherever they relaxed to. At +1 one hole is trapped, within 4.2 Å of the chosen O, and may lie on other atoms. A single hole counts as trapped if two atoms have at least 0.45 of its spin in r²SCAN, by Hirshfeld's moments. r²SCAN tends to spread a hole, and to distort the film too little about it. It may find none where a hybrid would, and the hybrids' single points may bind one too weakly. That, or a missed form, would make the correlation energy U too low. So a hole was also relaxed in HSE06 directly, with the metals pushed back from one O near the defect, and the spin set there. It began from r²SCAN's lowest minimum, or from the form with no hole, and r²SCAN's starts may include its result. In \"HSE06, relaxed\", levels and comparisons between sites take the lower of the two forms, unless that hole went over 4.2 Å away. Where it's over 0.1 eV the lower, those comparisons leave out the other methods' values that involve this charge, as a film's means always do. They leave out those values in every method where HSE06's hole didn't stay at the defect, and r²SCAN's lies over 0.2 eV above one that spread or went elsewhere. A formation energy has the Fermi level at the same method's conduction edge and has Kumagai and Oba's correction for a charge's images. A level (q/q′) is the Fermi level at which those charges' lowest forms tie. Unless they say otherwise, levels are counted from the same method's conduction edge in the perfect cell, with its atoms at rest, so a positive one is in the band. The valence edge is that cell's highest filled level, and a level under it means that the holes would rather be in the band. Two charges' forms may lie at different places, and what is calculated from both then includes the energy of that move. A site that has no such form, as one that traps nothing, has no value. At 30 sites of ten such defects in three compositions, r²SCAN's search was repeated with up to twice the starts and other random shakes. Of their 55 forms, 51 kept their energy within 0.05 eV. The other four differed by 0.3 to 0.5 eV (20 to 35% of r²SCAN's mean gap), two each way, so a search can miss a lower form. In cells four times as large, relaxed again in r²SCAN at the lower cutoff and with no new search, 55 formation energies moved by 0.13 eV, and 39 levels by 0.12 (root mean squares; both about 9% of that gap). Those of charged added O, of two holes and of two trapped electrons moved by up to 0.5. One lone hole spread further there. At the same structures, 16 r²SCAN levels differed in VASP by 0.04 eV, and 47 formation energies by 0.08 (root mean squares; 3 and 6% of that gap). From each method's conduction edge, 27 two-electron levels of added O, and of N, F or Cl in an O's place, lay on average 0.60 eV higher in r²SCAN than in the RPA with G₀W₀'s edge, and 0.42 higher in HSE06 (20 and 14% of G₀W₀'s gap). DD-PBE0's and HISS's differed from the RPA's by 2 and 4% of it (root mean squares). No energy or level of this defect in an amorphous film was compared with a measurement, so those and their trends with composition are unchecked. We found no sound measured energy of a peroxide of In, Ga or Zn. In crystals, the enthalpies of making Li₂O₂, SrO₂ and BaO₂ from their metals' oxides and O₂ were compared with measured ones, at 298 K and with r²SCAN's harmonic modes. HSE06's were too high by 0.29 eV for each added O (a root mean square; 49% of their size), which misses our bar of 0.2 eV, DD-PBE0's by 49%, HISS's by 41% and r²SCAN's by 27%. HSE06's changes between metals were off by 17% of the measured changes, within our bar of 50%. In crystalline β-Ga₂O₃ a spin resonance is put down to a hole that traps itself on one O, though that is disputed. r²SCAN's search found none there, which is a miss. HSE06's direct relaxation was added after that, and so doesn't count, but traps one, with its level 0.14 eV (3% of the gap) over the valence edge. HSE06's gap of amorphous InGaZnO₄ is 21% under measured ones, and DD-PBE0's and HISS's are 8 to 9% over."], "members": [{"member": "cell 1, site 145", "r²SCAN": -1.42, "HSE06": -2.13, "DD-PBE0": -2.62, "HISS": -2.56, "HSE06, relaxed": -1.97}, {"member": "cell 2, site 138", "r²SCAN": -1.79, "HSE06": -2.13, "DD-PBE0": -2.55, "HISS": -2.35, "HSE06, relaxed": -2.13}, {"member": "cell 3, site 121", "HSE06, relaxed": -2.45}, {"member": "cell 4, site 127", "note": "Its defect led to a lower form of the cell.", "r²SCAN": -1.79, "HSE06": -2.3, "DD-PBE0": -2.8, "HISS": -2.88, "HSE06, relaxed": -2.29}, {"member": "cell 5, site 71", "r²SCAN": -1.69, "HSE06": -2.18, "DD-PBE0": -2.66, "HISS": -2.66, "HSE06, relaxed": -2.14}, {"member": "cell 6, site 110", "HSE06, relaxed": -2.46}, {"member": "cell 7, site 80", "r²SCAN": -1.68, "HSE06": -2.27, "DD-PBE0": -2.77, "HISS": -2.77, "HSE06, relaxed": -2.23}, {"member": "cell 8, site 100", "HSE06, relaxed": -2.25}], "agreement": {"margin": 0.05, "all methods": {"on_each_member's_sign": {"agree": 5, "disagree": 0}, "on_each_pair's_order": {"agree": 3, "disagree": 3, "too_close_to_tell": 4}}, "r²SCAN against HSE06, relaxed": {"on_each_member's_sign": {"agree": 5, "disagree": 0}, "on_each_pair's_order": {"agree": 6, "disagree": 1, "too_close_to_tell": 3}, "mean_difference": 0.478, "mean_absolute_difference_as_percent_of_the_mean_size": 22.2, "mean_absolute_difference_in_changes_between_members_as_percent_of_their_mean_size": 70.3}, "HSE06 against HSE06, relaxed": {"on_each_member's_sign": {"agree": 5, "disagree": 0}, "on_each_pair's_order": {"agree": 6, "disagree": 0, "too_close_to_tell": 4}, "mean_difference": -0.05, "mean_absolute_difference_as_percent_of_the_mean_size": 2.3, "mean_absolute_difference_in_changes_between_members_as_percent_of_their_mean_size": 47.3}, "DD-PBE0 against HSE06, relaxed": {"on_each_member's_sign": {"agree": 5, "disagree": 0}, "on_each_pair's_order": {"agree": 6, "disagree": 1, "too_close_to_tell": 3}, "mean_difference": -0.528, "mean_absolute_difference_as_percent_of_the_mean_size": 24.5, "mean_absolute_difference_in_changes_between_members_as_percent_of_their_mean_size": 66.2}, "HISS against HSE06, relaxed": {"on_each_member's_sign": {"agree": 5, "disagree": 0}, "on_each_pair's_order": {"agree": 8, "disagree": 1, "too_close_to_tell": 1}, "mean_difference": -0.492, "mean_absolute_difference_as_percent_of_the_mean_size": 22.9, "mean_absolute_difference_in_changes_between_members_as_percent_of_their_mean_size": 109.5}}}, {"quantity": "the level (+2/0) over the valence edge, in eV", "methods_and_checks": ["Plane-wave PAW DFT in our DFT code, in periodic amorphous cells of about 72 metal atoms that a learned potential quenched and r²SCAN relaxed. r²SCAN found the structures, and the hybrids are single points there. DD-PBE0 has 1/ε∞ of exact exchange, and HISS is a double range-separated hybrid. Each site is an O that was chosen for having the largest share of its cell's highest filled level in r²SCAN. \"HSE06, relaxed\" is no single point, but has each structure converged again in HSE06. At each charge DFT relaxed starting structures about the site. Where a first round of those gave a form of the wanted sort, with an even number of electrons, a learned potential proposed more. The lowest form of that sort was taken, which needn't be the lowest in the cell. Where hops were searched, it then settled, step by step, into any lower minimum that it reaches with its charge kept, either over less than 0.2 eV or, if that minimum is no hop away, by a way no higher than its lowest hop. The film wasn't annealed about it. No atom comes or goes, and charge 0 is the perfect film. At +2 two O are bonded, as a peroxide. The first starts lay within about 3.5 Å of the chosen O, and were followed wherever they relaxed to. At +1 one hole is trapped, within 4.2 Å of the chosen O, and may lie on other atoms. A single hole counts as trapped if two atoms have at least 0.45 of its spin in r²SCAN, by Hirshfeld's moments. r²SCAN tends to spread a hole, and to distort the film too little about it. It may find none where a hybrid would, and the hybrids' single points may bind one too weakly. That, or a missed form, would make the correlation energy U too low. So a hole was also relaxed in HSE06 directly, with the metals pushed back from one O near the defect, and the spin set there. It began from r²SCAN's lowest minimum, or from the form with no hole, and r²SCAN's starts may include its result. In \"HSE06, relaxed\", levels and comparisons between sites take the lower of the two forms, unless that hole went over 4.2 Å away. Where it's over 0.1 eV the lower, those comparisons leave out the other methods' values that involve this charge, as a film's means always do. They leave out those values in every method where HSE06's hole didn't stay at the defect, and r²SCAN's lies over 0.2 eV above one that spread or went elsewhere. A formation energy has the Fermi level at the same method's conduction edge and has Kumagai and Oba's correction for a charge's images. A level (q/q′) is the Fermi level at which those charges' lowest forms tie. Unless they say otherwise, levels are counted from the same method's conduction edge in the perfect cell, with its atoms at rest, so a positive one is in the band. The valence edge is that cell's highest filled level, and a level under it means that the holes would rather be in the band. Two charges' forms may lie at different places, and what is calculated from both then includes the energy of that move. A site that has no such form, as one that traps nothing, has no value. At 30 sites of ten such defects in three compositions, r²SCAN's search was repeated with up to twice the starts and other random shakes. Of their 55 forms, 51 kept their energy within 0.05 eV. The other four differed by 0.3 to 0.5 eV (20 to 35% of r²SCAN's mean gap), two each way, so a search can miss a lower form. In cells four times as large, relaxed again in r²SCAN at the lower cutoff and with no new search, 55 formation energies moved by 0.13 eV, and 39 levels by 0.12 (root mean squares; both about 9% of that gap). Those of charged added O, of two holes and of two trapped electrons moved by up to 0.5. One lone hole spread further there. At the same structures, 16 r²SCAN levels differed in VASP by 0.04 eV, and 47 formation energies by 0.08 (root mean squares; 3 and 6% of that gap). From each method's conduction edge, 27 two-electron levels of added O, and of N, F or Cl in an O's place, lay on average 0.60 eV higher in r²SCAN than in the RPA with G₀W₀'s edge, and 0.42 higher in HSE06 (20 and 14% of G₀W₀'s gap). DD-PBE0's and HISS's differed from the RPA's by 2 and 4% of it (root mean squares). No energy or level of this defect in an amorphous film was compared with a measurement, so those and their trends with composition are unchecked. We found no sound measured energy of a peroxide of In, Ga or Zn. In crystals, the enthalpies of making Li₂O₂, SrO₂ and BaO₂ from their metals' oxides and O₂ were compared with measured ones, at 298 K and with r²SCAN's harmonic modes. HSE06's were too high by 0.29 eV for each added O (a root mean square; 49% of their size), which misses our bar of 0.2 eV, DD-PBE0's by 49%, HISS's by 41% and r²SCAN's by 27%. HSE06's changes between metals were off by 17% of the measured changes, within our bar of 50%. In crystalline β-Ga₂O₃ a spin resonance is put down to a hole that traps itself on one O, though that is disputed. r²SCAN's search found none there, which is a miss. HSE06's direct relaxation was added after that, and so doesn't count, but traps one, with its level 0.14 eV (3% of the gap) over the valence edge. HSE06's gap of amorphous InGaZnO₄ is 21% under measured ones, and DD-PBE0's and HISS's are 8 to 9% over."], "members": [{"member": "cell 1, site 145", "r²SCAN": -0.68, "HSE06": 0.24, "DD-PBE0": 0.84, "HISS": 0.63, "HSE06, relaxed": 0.25}, {"member": "cell 2, site 138", "r²SCAN": -0.03, "HSE06": 0.97, "DD-PBE0": 1.61, "HISS": 1.59, "HSE06, relaxed": 0.99}, {"member": "cell 3, site 121", "r²SCAN": -0.5, "HSE06": 0.47, "DD-PBE0": 1.07, "HISS": 0.88, "HSE06, relaxed": 0.51}, {"member": "cell 4, site 127", "note": "Its defect led to a lower form of the cell.", "r²SCAN": -0.37, "HSE06": 0.5, "DD-PBE0": 1.08, "HISS": 0.82, "HSE06, relaxed": 0.54}, {"member": "cell 5, site 71", "r²SCAN": -0.1, "HSE06": 0.82, "DD-PBE0": 1.42, "HISS": 1.27, "HSE06, relaxed": 0.87}, {"member": "cell 6, site 110", "r²SCAN": -0.49, "HSE06": 0.45, "DD-PBE0": 1.05, "HISS": 0.86, "HSE06, relaxed": 0.49}, {"member": "cell 7, site 80", "r²SCAN": 0.04, "HSE06": 0.98, "DD-PBE0": 1.6, "HISS": 1.49, "HSE06, relaxed": 1.02}, {"member": "cell 8, site 100", "r²SCAN": -0.32, "HSE06": 0.66, "DD-PBE0": 1.27, "HISS": 1.1, "HSE06, relaxed": 0.68}], "agreement": {"margin": 0.05, "all methods": {"on_each_member's_sign": {"agree": 0, "disagree": 6, "too_close_to_tell": 2}, "on_each_pair's_order": {"agree": 23, "disagree": 2, "too_close_to_tell": 3}}, "HSE06 against r²SCAN": {"on_each_member's_sign": {"agree": 0, "disagree": 6, "too_close_to_tell": 2}, "on_each_pair's_order": {"agree": 23, "disagree": 0, "too_close_to_tell": 5}, "mean_difference": 0.943, "mean_absolute_difference_as_percent_of_the_mean_size": 298.0, "mean_absolute_difference_in_changes_between_members_as_percent_of_their_mean_size": 15.8}, "DD-PBE0 against r²SCAN": {"on_each_member's_sign": {"agree": 0, "disagree": 6, "too_close_to_tell": 2}, "on_each_pair's_order": {"agree": 23, "disagree": 0, "too_close_to_tell": 5}, "mean_difference": 1.55, "mean_absolute_difference_as_percent_of_the_mean_size": 489.7, "mean_absolute_difference_in_changes_between_members_as_percent_of_their_mean_size": 21.5}, "HISS against r²SCAN": {"on_each_member's_sign": {"agree": 0, "disagree": 6, "too_close_to_tell": 2}, "on_each_pair's_order": {"agree": 23, "disagree": 2, "too_close_to_tell": 3}, "mean_difference": 1.39, "mean_absolute_difference_as_percent_of_the_mean_size": 438.3, "mean_absolute_difference_in_changes_between_members_as_percent_of_their_mean_size": 45.6}, "HSE06, relaxed against r²SCAN": {"on_each_member's_sign": {"agree": 0, "disagree": 6, "too_close_to_tell": 2}, "on_each_pair's_order": {"agree": 23, "disagree": 0, "too_close_to_tell": 5}, "mean_difference": 0.975, "mean_absolute_difference_as_percent_of_the_mean_size": 308.3, "mean_absolute_difference_in_changes_between_members_as_percent_of_their_mean_size": 14.6}}}, {"quantity": "the level (+2/+1) over the valence edge, in eV", "methods_and_checks": ["Plane-wave PAW DFT in our DFT code, in periodic amorphous cells of about 72 metal atoms that a learned potential quenched and r²SCAN relaxed. r²SCAN found the structures, and the hybrids are single points there. DD-PBE0 has 1/ε∞ of exact exchange, and HISS is a double range-separated hybrid. Each site is an O that was chosen for having the largest share of its cell's highest filled level in r²SCAN. \"HSE06, relaxed\" is no single point, but has each structure converged again in HSE06. At each charge DFT relaxed starting structures about the site. Where a first round of those gave a form of the wanted sort, with an even number of electrons, a learned potential proposed more. The lowest form of that sort was taken, which needn't be the lowest in the cell. Where hops were searched, it then settled, step by step, into any lower minimum that it reaches with its charge kept, either over less than 0.2 eV or, if that minimum is no hop away, by a way no higher than its lowest hop. The film wasn't annealed about it. No atom comes or goes, and charge 0 is the perfect film. At +2 two O are bonded, as a peroxide. The first starts lay within about 3.5 Å of the chosen O, and were followed wherever they relaxed to. At +1 one hole is trapped, within 4.2 Å of the chosen O, and may lie on other atoms. A single hole counts as trapped if two atoms have at least 0.45 of its spin in r²SCAN, by Hirshfeld's moments. r²SCAN tends to spread a hole, and to distort the film too little about it. It may find none where a hybrid would, and the hybrids' single points may bind one too weakly. That, or a missed form, would make the correlation energy U too low. So a hole was also relaxed in HSE06 directly, with the metals pushed back from one O near the defect, and the spin set there. It began from r²SCAN's lowest minimum, or from the form with no hole, and r²SCAN's starts may include its result. In \"HSE06, relaxed\", levels and comparisons between sites take the lower of the two forms, unless that hole went over 4.2 Å away. Where it's over 0.1 eV the lower, those comparisons leave out the other methods' values that involve this charge, as a film's means always do. They leave out those values in every method where HSE06's hole didn't stay at the defect, and r²SCAN's lies over 0.2 eV above one that spread or went elsewhere. A formation energy has the Fermi level at the same method's conduction edge and has Kumagai and Oba's correction for a charge's images. A level (q/q′) is the Fermi level at which those charges' lowest forms tie. Unless they say otherwise, levels are counted from the same method's conduction edge in the perfect cell, with its atoms at rest, so a positive one is in the band. The valence edge is that cell's highest filled level, and a level under it means that the holes would rather be in the band. Two charges' forms may lie at different places, and what is calculated from both then includes the energy of that move. A site that has no such form, as one that traps nothing, has no value. At 30 sites of ten such defects in three compositions, r²SCAN's search was repeated with up to twice the starts and other random shakes. Of their 55 forms, 51 kept their energy within 0.05 eV. The other four differed by 0.3 to 0.5 eV (20 to 35% of r²SCAN's mean gap), two each way, so a search can miss a lower form. In cells four times as large, relaxed again in r²SCAN at the lower cutoff and with no new search, 55 formation energies moved by 0.13 eV, and 39 levels by 0.12 (root mean squares; both about 9% of that gap). Those of charged added O, of two holes and of two trapped electrons moved by up to 0.5. One lone hole spread further there. At the same structures, 16 r²SCAN levels differed in VASP by 0.04 eV, and 47 formation energies by 0.08 (root mean squares; 3 and 6% of that gap). From each method's conduction edge, 27 two-electron levels of added O, and of N, F or Cl in an O's place, lay on average 0.60 eV higher in r²SCAN than in the RPA with G₀W₀'s edge, and 0.42 higher in HSE06 (20 and 14% of G₀W₀'s gap). DD-PBE0's and HISS's differed from the RPA's by 2 and 4% of it (root mean squares). No energy or level of this defect in an amorphous film was compared with a measurement, so those and their trends with composition are unchecked. We found no sound measured energy of a peroxide of In, Ga or Zn. In crystals, the enthalpies of making Li₂O₂, SrO₂ and BaO₂ from their metals' oxides and O₂ were compared with measured ones, at 298 K and with r²SCAN's harmonic modes. HSE06's were too high by 0.29 eV for each added O (a root mean square; 49% of their size), which misses our bar of 0.2 eV, DD-PBE0's by 49%, HISS's by 41% and r²SCAN's by 27%. HSE06's changes between metals were off by 17% of the measured changes, within our bar of 50%. In crystalline β-Ga₂O₃ a spin resonance is put down to a hole that traps itself on one O, though that is disputed. r²SCAN's search found none there, which is a miss. HSE06's direct relaxation was added after that, and so doesn't count, but traps one, with its level 0.14 eV (3% of the gap) over the valence edge. HSE06's gap of amorphous InGaZnO₄ is 21% under measured ones, and DD-PBE0's and HISS's are 8 to 9% over."], "members": [{"member": "cell 1, site 145", "note": "Its charges' forms lie 2.6 Å apart.", "r²SCAN": -1.12, "HSE06": 0.25, "DD-PBE0": 0.86, "HISS": 0.59, "HSE06, relaxed": 0.08}, {"member": "cell 2, site 138", "r²SCAN": 0.28, "HSE06": 1.44, "DD-PBE0": 2.07, "HISS": 1.99, "HSE06, relaxed": 1.44}, {"member": "cell 3, site 121", "note": "Its charges' forms lie 2.1 Å apart.", "HSE06, relaxed": 0.69}, {"member": "cell 4, site 127", "note": "Its defect led to a lower form of the cell. Its charges' forms lie 3.5 Å apart.", "r²SCAN": -0.42, "HSE06": 0.65, "DD-PBE0": 1.22, "HISS": 0.98, "HSE06, relaxed": 0.67}, {"member": "cell 5, site 71", "r²SCAN": 0.13, "HSE06": 1.3, "DD-PBE0": 1.92, "HISS": 1.79, "HSE06, relaxed": 1.29}, {"member": "cell 6, site 110", "HSE06, relaxed": 0.77}, {"member": "cell 7, site 80", "r²SCAN": 0.09, "HSE06": 1.37, "DD-PBE0": 2.02, "HISS": 1.98, "HSE06, relaxed": 1.36}, {"member": "cell 8, site 100", "note": "Its charges' forms lie 2.8 Å apart.", "HSE06, relaxed": 1.0}], "agreement": {"margin": 0.05, "all methods": {"on_each_member's_sign": {"agree": 3, "disagree": 2}, "on_each_pair's_order": {"agree": 8, "disagree": 0, "too_close_to_tell": 2}}, "r²SCAN against HSE06, relaxed": {"on_each_member's_sign": {"agree": 3, "disagree": 2}, "on_each_pair's_order": {"agree": 9, "disagree": 0, "too_close_to_tell": 1}, "mean_difference": -1.18, "mean_absolute_difference_as_percent_of_the_mean_size": 121.5, "mean_absolute_difference_in_changes_between_members_as_percent_of_their_mean_size": 11.7}, "HSE06 against HSE06, relaxed": {"on_each_member's_sign": {"agree": 5, "disagree": 0}, "on_each_pair's_order": {"agree": 10, "disagree": 0}, "mean_difference": 0.034, "mean_absolute_difference_as_percent_of_the_mean_size": 4.3, "mean_absolute_difference_in_changes_between_members_as_percent_of_their_mean_size": 11.4}, "DD-PBE0 against HSE06, relaxed": {"on_each_member's_sign": {"agree": 5, "disagree": 0}, "on_each_pair's_order": {"agree": 9, "disagree": 0, "too_close_to_tell": 1}, "mean_difference": 0.65, "mean_absolute_difference_as_percent_of_the_mean_size": 67.1, "mean_absolute_difference_in_changes_between_members_as_percent_of_their_mean_size": 14.4}, "HISS against HSE06, relaxed": {"on_each_member's_sign": {"agree": 5, "disagree": 0}, "on_each_pair's_order": {"agree": 9, "disagree": 0, "too_close_to_tell": 1}, "mean_difference": 0.498, "mean_absolute_difference_as_percent_of_the_mean_size": 51.4, "mean_absolute_difference_in_changes_between_members_as_percent_of_their_mean_size": 19.6}}}, {"quantity": "the level (+1/0) over the valence edge, in eV", "methods_and_checks": ["Plane-wave PAW DFT in our DFT code, in periodic amorphous cells of about 72 metal atoms that a learned potential quenched and r²SCAN relaxed. r²SCAN found the structures, and the hybrids are single points there. DD-PBE0 has 1/ε∞ of exact exchange, and HISS is a double range-separated hybrid. Each site is an O that was chosen for having the largest share of its cell's highest filled level in r²SCAN. \"HSE06, relaxed\" is no single point, but has each structure converged again in HSE06. At each charge DFT relaxed starting structures about the site. Where a first round of those gave a form of the wanted sort, with an even number of electrons, a learned potential proposed more. The lowest form of that sort was taken, which needn't be the lowest in the cell. Where hops were searched, it then settled, step by step, into any lower minimum that it reaches with its charge kept, either over less than 0.2 eV or, if that minimum is no hop away, by a way no higher than its lowest hop. The film wasn't annealed about it. No atom comes or goes, and charge 0 is the perfect film. At +2 two O are bonded, as a peroxide. The first starts lay within about 3.5 Å of the chosen O, and were followed wherever they relaxed to. At +1 one hole is trapped, within 4.2 Å of the chosen O, and may lie on other atoms. A single hole counts as trapped if two atoms have at least 0.45 of its spin in r²SCAN, by Hirshfeld's moments. r²SCAN tends to spread a hole, and to distort the film too little about it. It may find none where a hybrid would, and the hybrids' single points may bind one too weakly. That, or a missed form, would make the correlation energy U too low. So a hole was also relaxed in HSE06 directly, with the metals pushed back from one O near the defect, and the spin set there. It began from r²SCAN's lowest minimum, or from the form with no hole, and r²SCAN's starts may include its result. In \"HSE06, relaxed\", levels and comparisons between sites take the lower of the two forms, unless that hole went over 4.2 Å away. Where it's over 0.1 eV the lower, those comparisons leave out the other methods' values that involve this charge, as a film's means always do. They leave out those values in every method where HSE06's hole didn't stay at the defect, and r²SCAN's lies over 0.2 eV above one that spread or went elsewhere. A formation energy has the Fermi level at the same method's conduction edge and has Kumagai and Oba's correction for a charge's images. A level (q/q′) is the Fermi level at which those charges' lowest forms tie. Unless they say otherwise, levels are counted from the same method's conduction edge in the perfect cell, with its atoms at rest, so a positive one is in the band. The valence edge is that cell's highest filled level, and a level under it means that the holes would rather be in the band. Two charges' forms may lie at different places, and what is calculated from both then includes the energy of that move. A site that has no such form, as one that traps nothing, has no value. At 30 sites of ten such defects in three compositions, r²SCAN's search was repeated with up to twice the starts and other random shakes. Of their 55 forms, 51 kept their energy within 0.05 eV. The other four differed by 0.3 to 0.5 eV (20 to 35% of r²SCAN's mean gap), two each way, so a search can miss a lower form. In cells four times as large, relaxed again in r²SCAN at the lower cutoff and with no new search, 55 formation energies moved by 0.13 eV, and 39 levels by 0.12 (root mean squares; both about 9% of that gap). Those of charged added O, of two holes and of two trapped electrons moved by up to 0.5. One lone hole spread further there. At the same structures, 16 r²SCAN levels differed in VASP by 0.04 eV, and 47 formation energies by 0.08 (root mean squares; 3 and 6% of that gap). From each method's conduction edge, 27 two-electron levels of added O, and of N, F or Cl in an O's place, lay on average 0.60 eV higher in r²SCAN than in the RPA with G₀W₀'s edge, and 0.42 higher in HSE06 (20 and 14% of G₀W₀'s gap). DD-PBE0's and HISS's differed from the RPA's by 2 and 4% of it (root mean squares). No energy or level of this defect in an amorphous film was compared with a measurement, so those and their trends with composition are unchecked. We found no sound measured energy of a peroxide of In, Ga or Zn. In crystals, the enthalpies of making Li₂O₂, SrO₂ and BaO₂ from their metals' oxides and O₂ were compared with measured ones, at 298 K and with r²SCAN's harmonic modes. HSE06's were too high by 0.29 eV for each added O (a root mean square; 49% of their size), which misses our bar of 0.2 eV, DD-PBE0's by 49%, HISS's by 41% and r²SCAN's by 27%. HSE06's changes between metals were off by 17% of the measured changes, within our bar of 50%. In crystalline β-Ga₂O₃ a spin resonance is put down to a hole that traps itself on one O, though that is disputed. r²SCAN's search found none there, which is a miss. HSE06's direct relaxation was added after that, and so doesn't count, but traps one, with its level 0.14 eV (3% of the gap) over the valence edge. HSE06's gap of amorphous InGaZnO₄ is 21% under measured ones, and DD-PBE0's and HISS's are 8 to 9% over."], "members": [{"member": "cell 1, site 145", "r²SCAN": -0.23, "HSE06": 0.23, "DD-PBE0": 0.81, "HISS": 0.67, "HSE06, relaxed": 0.43}, {"member": "cell 2, site 138", "r²SCAN": -0.33, "HSE06": 0.51, "DD-PBE0": 1.16, "HISS": 1.19, "HSE06, relaxed": 0.54}, {"member": "cell 3, site 121", "HSE06, relaxed": 0.32}, {"member": "cell 4, site 127", "note": "Its defect led to a lower form of the cell.", "r²SCAN": -0.32, "HSE06": 0.35, "DD-PBE0": 0.93, "HISS": 0.67, "HSE06, relaxed": 0.41}, {"member": "cell 5, site 71", "r²SCAN": -0.34, "HSE06": 0.34, "DD-PBE0": 0.93, "HISS": 0.76, "HSE06, relaxed": 0.45}, {"member": "cell 6, site 110", "HSE06, relaxed": 0.21}, {"member": "cell 7, site 80", "r²SCAN": -0.01, "HSE06": 0.6, "DD-PBE0": 1.17, "HISS": 1.0, "HSE06, relaxed": 0.68}, {"member": "cell 8, site 100", "HSE06, relaxed": 0.36}], "agreement": {"margin": 0.05, "all methods": {"on_each_member's_sign": {"agree": 0, "disagree": 4, "too_close_to_tell": 1}, "on_each_pair's_order": {"agree": 3, "disagree": 4, "too_close_to_tell": 3}}, "r²SCAN against HSE06, relaxed": {"on_each_member's_sign": {"agree": 0, "disagree": 4, "too_close_to_tell": 1}, "on_each_pair's_order": {"agree": 4, "disagree": 1, "too_close_to_tell": 5}, "mean_difference": -0.748, "mean_absolute_difference_as_percent_of_the_mean_size": 149.0, "mean_absolute_difference_in_changes_between_members_as_percent_of_their_mean_size": 80.0}, "HSE06 against HSE06, relaxed": {"on_each_member's_sign": {"agree": 5, "disagree": 0}, "on_each_pair's_order": {"agree": 7, "disagree": 0, "too_close_to_tell": 3}, "mean_difference": -0.096, "mean_absolute_difference_as_percent_of_the_mean_size": 19.1, "mean_absolute_difference_in_changes_between_members_as_percent_of_their_mean_size": 60.0}, "DD-PBE0 against HSE06, relaxed": {"on_each_member's_sign": {"agree": 5, "disagree": 0}, "on_each_pair's_order": {"agree": 6, "disagree": 0, "too_close_to_tell": 4}, "mean_difference": 0.498, "mean_absolute_difference_as_percent_of_the_mean_size": 99.2, "mean_absolute_difference_in_changes_between_members_as_percent_of_their_mean_size": 80.0}, "HISS against HSE06, relaxed": {"on_each_member's_sign": {"agree": 5, "disagree": 0}, "on_each_pair's_order": {"agree": 6, "disagree": 1, "too_close_to_tell": 3}, "mean_difference": 0.356, "mean_absolute_difference_as_percent_of_the_mean_size": 70.9, "mean_absolute_difference_in_changes_between_members_as_percent_of_their_mean_size": 135.4}}}, {"quantity": "the correlation energy U, which is the second electron's level less the first's, in eV", "methods_and_checks": ["Plane-wave PAW DFT in our DFT code, in periodic amorphous cells of about 72 metal atoms that a learned potential quenched and r²SCAN relaxed. r²SCAN found the structures, and the hybrids are single points there. DD-PBE0 has 1/ε∞ of exact exchange, and HISS is a double range-separated hybrid. Each site is an O that was chosen for having the largest share of its cell's highest filled level in r²SCAN. \"HSE06, relaxed\" is no single point, but has each structure converged again in HSE06. At each charge DFT relaxed starting structures about the site. Where a first round of those gave a form of the wanted sort, with an even number of electrons, a learned potential proposed more. The lowest form of that sort was taken, which needn't be the lowest in the cell. Where hops were searched, it then settled, step by step, into any lower minimum that it reaches with its charge kept, either over less than 0.2 eV or, if that minimum is no hop away, by a way no higher than its lowest hop. The film wasn't annealed about it. No atom comes or goes, and charge 0 is the perfect film. At +2 two O are bonded, as a peroxide. The first starts lay within about 3.5 Å of the chosen O, and were followed wherever they relaxed to. At +1 one hole is trapped, within 4.2 Å of the chosen O, and may lie on other atoms. A single hole counts as trapped if two atoms have at least 0.45 of its spin in r²SCAN, by Hirshfeld's moments. r²SCAN tends to spread a hole, and to distort the film too little about it. It may find none where a hybrid would, and the hybrids' single points may bind one too weakly. That, or a missed form, would make the correlation energy U too low. So a hole was also relaxed in HSE06 directly, with the metals pushed back from one O near the defect, and the spin set there. It began from r²SCAN's lowest minimum, or from the form with no hole, and r²SCAN's starts may include its result. In \"HSE06, relaxed\", levels and comparisons between sites take the lower of the two forms, unless that hole went over 4.2 Å away. Where it's over 0.1 eV the lower, those comparisons leave out the other methods' values that involve this charge, as a film's means always do. They leave out those values in every method where HSE06's hole didn't stay at the defect, and r²SCAN's lies over 0.2 eV above one that spread or went elsewhere. A formation energy has the Fermi level at the same method's conduction edge and has Kumagai and Oba's correction for a charge's images. A level (q/q′) is the Fermi level at which those charges' lowest forms tie. Unless they say otherwise, levels are counted from the same method's conduction edge in the perfect cell, with its atoms at rest, so a positive one is in the band. The valence edge is that cell's highest filled level, and a level under it means that the holes would rather be in the band. Two charges' forms may lie at different places, and what is calculated from both then includes the energy of that move. A site that has no such form, as one that traps nothing, has no value. At 30 sites of ten such defects in three compositions, r²SCAN's search was repeated with up to twice the starts and other random shakes. Of their 55 forms, 51 kept their energy within 0.05 eV. The other four differed by 0.3 to 0.5 eV (20 to 35% of r²SCAN's mean gap), two each way, so a search can miss a lower form. In cells four times as large, relaxed again in r²SCAN at the lower cutoff and with no new search, 55 formation energies moved by 0.13 eV, and 39 levels by 0.12 (root mean squares; both about 9% of that gap). Those of charged added O, of two holes and of two trapped electrons moved by up to 0.5. One lone hole spread further there. At the same structures, 16 r²SCAN levels differed in VASP by 0.04 eV, and 47 formation energies by 0.08 (root mean squares; 3 and 6% of that gap). From each method's conduction edge, 27 two-electron levels of added O, and of N, F or Cl in an O's place, lay on average 0.60 eV higher in r²SCAN than in the RPA with G₀W₀'s edge, and 0.42 higher in HSE06 (20 and 14% of G₀W₀'s gap). DD-PBE0's and HISS's differed from the RPA's by 2 and 4% of it (root mean squares). No energy or level of this defect in an amorphous film was compared with a measurement, so those and their trends with composition are unchecked. We found no sound measured energy of a peroxide of In, Ga or Zn. In crystals, the enthalpies of making Li₂O₂, SrO₂ and BaO₂ from their metals' oxides and O₂ were compared with measured ones, at 298 K and with r²SCAN's harmonic modes. HSE06's were too high by 0.29 eV for each added O (a root mean square; 49% of their size), which misses our bar of 0.2 eV, DD-PBE0's by 49%, HISS's by 41% and r²SCAN's by 27%. HSE06's changes between metals were off by 17% of the measured changes, within our bar of 50%. In crystalline β-Ga₂O₃ a spin resonance is put down to a hole that traps itself on one O, though that is disputed. r²SCAN's search found none there, which is a miss. HSE06's direct relaxation was added after that, and so doesn't count, but traps one, with its level 0.14 eV (3% of the gap) over the valence edge. HSE06's gap of amorphous InGaZnO₄ is 21% under measured ones, and DD-PBE0's and HISS's are 8 to 9% over."], "members": [{"member": "cell 1, site 145", "note": "Its charges' forms lie 2.6 Å apart.", "r²SCAN": 0.89, "HSE06": -0.01, "DD-PBE0": -0.04, "HISS": 0.08, "HSE06, relaxed": 0.35}, {"member": "cell 2, site 138", "r²SCAN": -0.61, "HSE06": -0.93, "DD-PBE0": -0.91, "HISS": -0.8, "HSE06, relaxed": -0.9}, {"member": "cell 3, site 121", "note": "Its charges' forms lie 2.1 Å apart.", "HSE06, relaxed": -0.36}, {"member": "cell 4, site 127", "note": "Its defect led to a lower form of the cell. Its charges' forms lie 3.5 Å apart.", "r²SCAN": 0.1, "HSE06": -0.3, "DD-PBE0": -0.3, "HISS": -0.31, "HSE06, relaxed": -0.26}, {"member": "cell 5, site 71", "r²SCAN": -0.47, "HSE06": -0.96, "DD-PBE0": -0.98, "HISS": -1.02, "HSE06, relaxed": -0.84}, {"member": "cell 6, site 110", "HSE06, relaxed": -0.56}, {"member": "cell 7, site 80", "r²SCAN": -0.1, "HSE06": -0.77, "DD-PBE0": -0.85, "HISS": -0.97, "HSE06, relaxed": -0.68}, {"member": "cell 8, site 100", "note": "Its charges' forms lie 2.8 Å apart.", "HSE06, relaxed": -0.64}], "agreement": {"margin": 0.05, "all methods": {"on_each_member's_sign": {"agree": 3, "disagree": 1, "too_close_to_tell": 1}, "on_each_pair's_order": {"agree": 7, "disagree": 2, "too_close_to_tell": 1}}, "r²SCAN against HSE06, relaxed": {"on_each_member's_sign": {"agree": 4, "disagree": 1}, "on_each_pair's_order": {"agree": 10, "disagree": 0}, "mean_difference": 0.428, "mean_absolute_difference_as_percent_of_the_mean_size": 70.6, "mean_absolute_difference_in_changes_between_members_as_percent_of_their_mean_size": 24.7}, "HSE06 against HSE06, relaxed": {"on_each_member's_sign": {"agree": 4, "disagree": 0, "too_close_to_tell": 1}, "on_each_pair's_order": {"agree": 9, "disagree": 0, "too_close_to_tell": 1}, "mean_difference": -0.128, "mean_absolute_difference_as_percent_of_the_mean_size": 21.1, "mean_absolute_difference_in_changes_between_members_as_percent_of_their_mean_size": 24.0}, "DD-PBE0 against HSE06, relaxed": {"on_each_member's_sign": {"agree": 4, "disagree": 0, "too_close_to_tell": 1}, "on_each_pair's_order": {"agree": 9, "disagree": 1}, "mean_difference": -0.15, "mean_absolute_difference_as_percent_of_the_mean_size": 24.8, "mean_absolute_difference_in_changes_between_members_as_percent_of_their_mean_size": 28.9}, "HISS against HSE06, relaxed": {"on_each_member's_sign": {"agree": 5, "disagree": 0}, "on_each_pair's_order": {"agree": 7, "disagree": 2, "too_close_to_tell": 1}, "mean_difference": -0.138, "mean_absolute_difference_as_percent_of_the_mean_size": 29.4, "mean_absolute_difference_in_changes_between_members_as_percent_of_their_mean_size": 32.5}}}, {"quantity": "the formation energy at charge +2, in eV", "methods_and_checks": ["Plane-wave PAW DFT in our DFT code, in periodic amorphous cells of about 72 metal atoms that a learned potential quenched and r²SCAN relaxed. r²SCAN found the structures, and the hybrids are single points there. DD-PBE0 has 1/ε∞ of exact exchange, and HISS is a double range-separated hybrid. Each site is an O that was chosen for having the largest share of its cell's highest filled level in r²SCAN. \"HSE06, relaxed\" is no single point, but has each structure converged again in HSE06. At each charge DFT relaxed starting structures about the site. Where a first round of those gave a form of the wanted sort, with an even number of electrons, a learned potential proposed more. The lowest form of that sort was taken, which needn't be the lowest in the cell. Where hops were searched, it then settled, step by step, into any lower minimum that it reaches with its charge kept, either over less than 0.2 eV or, if that minimum is no hop away, by a way no higher than its lowest hop. The film wasn't annealed about it. No atom comes or goes, and charge 0 is the perfect film. At +2 two O are bonded, as a peroxide. The first starts lay within about 3.5 Å of the chosen O, and were followed wherever they relaxed to. At +1 one hole is trapped, within 4.2 Å of the chosen O, and may lie on other atoms. A single hole counts as trapped if two atoms have at least 0.45 of its spin in r²SCAN, by Hirshfeld's moments. r²SCAN tends to spread a hole, and to distort the film too little about it. It may find none where a hybrid would, and the hybrids' single points may bind one too weakly. That, or a missed form, would make the correlation energy U too low. So a hole was also relaxed in HSE06 directly, with the metals pushed back from one O near the defect, and the spin set there. It began from r²SCAN's lowest minimum, or from the form with no hole, and r²SCAN's starts may include its result. In \"HSE06, relaxed\", levels and comparisons between sites take the lower of the two forms, unless that hole went over 4.2 Å away. Where it's over 0.1 eV the lower, those comparisons leave out the other methods' values that involve this charge, as a film's means always do. They leave out those values in every method where HSE06's hole didn't stay at the defect, and r²SCAN's lies over 0.2 eV above one that spread or went elsewhere. A formation energy has the Fermi level at the same method's conduction edge and has Kumagai and Oba's correction for a charge's images. A level (q/q′) is the Fermi level at which those charges' lowest forms tie. Unless they say otherwise, levels are counted from the same method's conduction edge in the perfect cell, with its atoms at rest, so a positive one is in the band. The valence edge is that cell's highest filled level, and a level under it means that the holes would rather be in the band. Two charges' forms may lie at different places, and what is calculated from both then includes the energy of that move. A site that has no such form, as one that traps nothing, has no value. At 30 sites of ten such defects in three compositions, r²SCAN's search was repeated with up to twice the starts and other random shakes. Of their 55 forms, 51 kept their energy within 0.05 eV. The other four differed by 0.3 to 0.5 eV (20 to 35% of r²SCAN's mean gap), two each way, so a search can miss a lower form. In cells four times as large, relaxed again in r²SCAN at the lower cutoff and with no new search, 55 formation energies moved by 0.13 eV, and 39 levels by 0.12 (root mean squares; both about 9% of that gap). Those of charged added O, of two holes and of two trapped electrons moved by up to 0.5. One lone hole spread further there. At the same structures, 16 r²SCAN levels differed in VASP by 0.04 eV, and 47 formation energies by 0.08 (root mean squares; 3 and 6% of that gap). From each method's conduction edge, 27 two-electron levels of added O, and of N, F or Cl in an O's place, lay on average 0.60 eV higher in r²SCAN than in the RPA with G₀W₀'s edge, and 0.42 higher in HSE06 (20 and 14% of G₀W₀'s gap). DD-PBE0's and HISS's differed from the RPA's by 2 and 4% of it (root mean squares). No energy or level of this defect in an amorphous film was compared with a measurement, so those and their trends with composition are unchecked. We found no sound measured energy of a peroxide of In, Ga or Zn. In crystals, the enthalpies of making Li₂O₂, SrO₂ and BaO₂ from their metals' oxides and O₂ were compared with measured ones, at 298 K and with r²SCAN's harmonic modes. HSE06's were too high by 0.29 eV for each added O (a root mean square; 49% of their size), which misses our bar of 0.2 eV, DD-PBE0's by 49%, HISS's by 41% and r²SCAN's by 27%. HSE06's changes between metals were off by 17% of the measured changes, within our bar of 50%. In crystalline β-Ga₂O₃ a spin resonance is put down to a hole that traps itself on one O, though that is disputed. r²SCAN's search found none there, which is a miss. HSE06's direct relaxation was added after that, and so doesn't count, but traps one, with its level 0.14 eV (3% of the gap) over the valence edge. HSE06's gap of amorphous InGaZnO₄ is 21% under measured ones, and DD-PBE0's and HISS's are 8 to 9% over."], "members": [{"member": "cell 1, site 145", "r²SCAN": 3.74, "HSE06": 4.24, "DD-PBE0": 5.19, "HISS": 5.2, "HSE06, relaxed": 4.29}, {"member": "cell 2, site 138", "r²SCAN": 2.97, "HSE06": 3.34, "DD-PBE0": 4.2, "HISS": 3.89, "HSE06, relaxed": 3.37}, {"member": "cell 3, site 121", "r²SCAN": 4.03, "HSE06": 4.51, "DD-PBE0": 5.47, "HISS": 5.53, "HSE06, relaxed": 4.53}, {"member": "cell 4, site 127", "note": "Its defect led to a lower form of the cell.", "r²SCAN": 3.68, "HSE06": 4.3, "DD-PBE0": 5.3, "HISS": 5.45, "HSE06, relaxed": 4.31}, {"member": "cell 5, site 71", "r²SCAN": 2.91, "HSE06": 3.41, "DD-PBE0": 4.34, "HISS": 4.29, "HSE06, relaxed": 3.43}, {"member": "cell 6, site 110", "r²SCAN": 3.89, "HSE06": 4.35, "DD-PBE0": 5.28, "HISS": 5.32, "HSE06, relaxed": 4.36}, {"member": "cell 7, site 80", "r²SCAN": 3.26, "HSE06": 3.77, "DD-PBE0": 4.69, "HISS": 4.56, "HSE06, relaxed": 3.78}, {"member": "cell 8, site 100", "r²SCAN": 3.44, "HSE06": 3.84, "DD-PBE0": 4.78, "HISS": 4.79, "HSE06, relaxed": 3.87}], "agreement": {"margin": 0.05, "all methods": {"on_each_member's_sign": {"agree": 8, "disagree": 0}, "on_each_pair's_order": {"agree": 25, "disagree": 3}}, "HSE06 against r²SCAN": {"on_each_member's_sign": {"agree": 8, "disagree": 0}, "on_each_pair's_order": {"agree": 25, "disagree": 2, "too_close_to_tell": 1}, "mean_difference": 0.48, "mean_absolute_difference_as_percent_of_the_mean_size": 13.8, "mean_absolute_difference_in_changes_between_members_as_percent_of_their_mean_size": 17.3}, "DD-PBE0 against r²SCAN": {"on_each_member's_sign": {"agree": 8, "disagree": 0}, "on_each_pair's_order": {"agree": 25, "disagree": 2, "too_close_to_tell": 1}, "mean_difference": 1.42, "mean_absolute_difference_as_percent_of_the_mean_size": 40.6, "mean_absolute_difference_in_changes_between_members_as_percent_of_their_mean_size": 24.3}, "HISS against r²SCAN": {"on_each_member's_sign": {"agree": 8, "disagree": 0}, "on_each_pair's_order": {"agree": 25, "disagree": 3}, "mean_difference": 1.39, "mean_absolute_difference_as_percent_of_the_mean_size": 39.8, "mean_absolute_difference_in_changes_between_members_as_percent_of_their_mean_size": 51.9}, "HSE06, relaxed against r²SCAN": {"on_each_member's_sign": {"agree": 8, "disagree": 0}, "on_each_pair's_order": {"agree": 25, "disagree": 1, "too_close_to_tell": 2}, "mean_difference": 0.502, "mean_absolute_difference_as_percent_of_the_mean_size": 14.4, "mean_absolute_difference_in_changes_between_members_as_percent_of_their_mean_size": 16.9}}}, {"quantity": "the formation energy at charge +1, in eV", "methods_and_checks": ["Plane-wave PAW DFT in our DFT code, in periodic amorphous cells of about 72 metal atoms that a learned potential quenched and r²SCAN relaxed. r²SCAN found the structures, and the hybrids are single points there. DD-PBE0 has 1/ε∞ of exact exchange, and HISS is a double range-separated hybrid. Each site is an O that was chosen for having the largest share of its cell's highest filled level in r²SCAN. \"HSE06, relaxed\" is no single point, but has each structure converged again in HSE06. At each charge DFT relaxed starting structures about the site. Where a first round of those gave a form of the wanted sort, with an even number of electrons, a learned potential proposed more. The lowest form of that sort was taken, which needn't be the lowest in the cell. Where hops were searched, it then settled, step by step, into any lower minimum that it reaches with its charge kept, either over less than 0.2 eV or, if that minimum is no hop away, by a way no higher than its lowest hop. The film wasn't annealed about it. No atom comes or goes, and charge 0 is the perfect film. At +2 two O are bonded, as a peroxide. The first starts lay within about 3.5 Å of the chosen O, and were followed wherever they relaxed to. At +1 one hole is trapped, within 4.2 Å of the chosen O, and may lie on other atoms. A single hole counts as trapped if two atoms have at least 0.45 of its spin in r²SCAN, by Hirshfeld's moments. r²SCAN tends to spread a hole, and to distort the film too little about it. It may find none where a hybrid would, and the hybrids' single points may bind one too weakly. That, or a missed form, would make the correlation energy U too low. So a hole was also relaxed in HSE06 directly, with the metals pushed back from one O near the defect, and the spin set there. It began from r²SCAN's lowest minimum, or from the form with no hole, and r²SCAN's starts may include its result. In \"HSE06, relaxed\", levels and comparisons between sites take the lower of the two forms, unless that hole went over 4.2 Å away. Where it's over 0.1 eV the lower, those comparisons leave out the other methods' values that involve this charge, as a film's means always do. They leave out those values in every method where HSE06's hole didn't stay at the defect, and r²SCAN's lies over 0.2 eV above one that spread or went elsewhere. A formation energy has the Fermi level at the same method's conduction edge and has Kumagai and Oba's correction for a charge's images. A level (q/q′) is the Fermi level at which those charges' lowest forms tie. Unless they say otherwise, levels are counted from the same method's conduction edge in the perfect cell, with its atoms at rest, so a positive one is in the band. The valence edge is that cell's highest filled level, and a level under it means that the holes would rather be in the band. Two charges' forms may lie at different places, and what is calculated from both then includes the energy of that move. A site that has no such form, as one that traps nothing, has no value. At 30 sites of ten such defects in three compositions, r²SCAN's search was repeated with up to twice the starts and other random shakes. Of their 55 forms, 51 kept their energy within 0.05 eV. The other four differed by 0.3 to 0.5 eV (20 to 35% of r²SCAN's mean gap), two each way, so a search can miss a lower form. In cells four times as large, relaxed again in r²SCAN at the lower cutoff and with no new search, 55 formation energies moved by 0.13 eV, and 39 levels by 0.12 (root mean squares; both about 9% of that gap). Those of charged added O, of two holes and of two trapped electrons moved by up to 0.5. One lone hole spread further there. At the same structures, 16 r²SCAN levels differed in VASP by 0.04 eV, and 47 formation energies by 0.08 (root mean squares; 3 and 6% of that gap). From each method's conduction edge, 27 two-electron levels of added O, and of N, F or Cl in an O's place, lay on average 0.60 eV higher in r²SCAN than in the RPA with G₀W₀'s edge, and 0.42 higher in HSE06 (20 and 14% of G₀W₀'s gap). DD-PBE0's and HISS's differed from the RPA's by 2 and 4% of it (root mean squares). No energy or level of this defect in an amorphous film was compared with a measurement, so those and their trends with composition are unchecked. We found no sound measured energy of a peroxide of In, Ga or Zn. In crystals, the enthalpies of making Li₂O₂, SrO₂ and BaO₂ from their metals' oxides and O₂ were compared with measured ones, at 298 K and with r²SCAN's harmonic modes. HSE06's were too high by 0.29 eV for each added O (a root mean square; 49% of their size), which misses our bar of 0.2 eV, DD-PBE0's by 49%, HISS's by 41% and r²SCAN's by 27%. HSE06's changes between metals were off by 17% of the measured changes, within our bar of 50%. In crystalline β-Ga₂O₃ a spin resonance is put down to a hole that traps itself on one O, though that is disputed. r²SCAN's search found none there, which is a miss. HSE06's direct relaxation was added after that, and so doesn't count, but traps one, with its level 0.14 eV (3% of the gap) over the valence edge. HSE06's gap of amorphous InGaZnO₄ is 21% under measured ones, and DD-PBE0's and HISS's are 8 to 9% over."], "members": [{"member": "cell 1, site 145", "r²SCAN": 1.42, "HSE06": 2.13, "DD-PBE0": 2.62, "HISS": 2.56, "HSE06, relaxed": 1.97}, {"member": "cell 2, site 138", "r²SCAN": 1.79, "HSE06": 2.13, "DD-PBE0": 2.55, "HISS": 2.35, "HSE06, relaxed": 2.13}, {"member": "cell 3, site 121", "HSE06, relaxed": 2.45}, {"member": "cell 4, site 127", "note": "Its defect led to a lower form of the cell.", "r²SCAN": 1.79, "HSE06": 2.3, "DD-PBE0": 2.8, "HISS": 2.88, "HSE06, relaxed": 2.29}, {"member": "cell 5, site 71", "r²SCAN": 1.69, "HSE06": 2.18, "DD-PBE0": 2.66, "HISS": 2.66, "HSE06, relaxed": 2.14}, {"member": "cell 6, site 110", "HSE06, relaxed": 2.46}, {"member": "cell 7, site 80", "r²SCAN": 1.68, "HSE06": 2.27, "DD-PBE0": 2.77, "HISS": 2.77, "HSE06, relaxed": 2.23}, {"member": "cell 8, site 100", "HSE06, relaxed": 2.25}], "agreement": {"margin": 0.05, "all methods": {"on_each_member's_sign": {"agree": 5, "disagree": 0}, "on_each_pair's_order": {"agree": 3, "disagree": 3, "too_close_to_tell": 4}}, "r²SCAN against HSE06, relaxed": {"on_each_member's_sign": {"agree": 5, "disagree": 0}, "on_each_pair's_order": {"agree": 6, "disagree": 1, "too_close_to_tell": 3}, "mean_difference": -0.478, "mean_absolute_difference_as_percent_of_the_mean_size": 22.2, "mean_absolute_difference_in_changes_between_members_as_percent_of_their_mean_size": 70.3}, "HSE06 against HSE06, relaxed": {"on_each_member's_sign": {"agree": 5, "disagree": 0}, "on_each_pair's_order": {"agree": 6, "disagree": 0, "too_close_to_tell": 4}, "mean_difference": 0.05, "mean_absolute_difference_as_percent_of_the_mean_size": 2.3, "mean_absolute_difference_in_changes_between_members_as_percent_of_their_mean_size": 47.3}, "DD-PBE0 against HSE06, relaxed": {"on_each_member's_sign": {"agree": 5, "disagree": 0}, "on_each_pair's_order": {"agree": 6, "disagree": 1, "too_close_to_tell": 3}, "mean_difference": 0.528, "mean_absolute_difference_as_percent_of_the_mean_size": 24.5, "mean_absolute_difference_in_changes_between_members_as_percent_of_their_mean_size": 66.2}, "HISS against HSE06, relaxed": {"on_each_member's_sign": {"agree": 5, "disagree": 0}, "on_each_pair's_order": {"agree": 8, "disagree": 1, "too_close_to_tell": 1}, "mean_difference": 0.492, "mean_absolute_difference_as_percent_of_the_mean_size": 22.9, "mean_absolute_difference_in_changes_between_members_as_percent_of_their_mean_size": 109.5}}}]}